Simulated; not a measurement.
{"formula": "Ca2Mg3Pt2Ga", "space_group": "Cm", "property": "Bader charges", "method": {"name": "r²SCAN, with Bader's analysis of the density", "program": "our DFT code", "known_error": "In our tests on over 100 crystals, our DFT code's and VASP's mean charges of an element differed by 0.01 e in the median, and by about 0.3 e at most, in perchlorates, where our DFT code's match a calculation with all the electrons."}, "notes": ["Sites are numbered by element in the order of the structure's list, and are given only where an element's atoms differ by 0.05 e or more.", "A Bader charge is not an oxidation state: in a salt it's usually smaller, and in an alloy it also counts how the atoms share the space.", "Our own script averages the atoms' charges, and gives any maximum of the density on a bond between two like atoms of a non-metal or metalloid to those atoms.", "Electrons between the atoms, as in an electride, count as an atom's unless the density has a maximum there.", "The values leave out spin–orbit coupling."], "structure": {"cell": {"a": 10.462, "b": 4.212, "c": 7.891, "beta": 90.87}, "sites": [["Ca", "2a", 0, 0, 0], ["Ca", "2a", 0.1186, 0, 0.5258], ["Mg", "2a", 0.3989, 0, 0.3151], ["Mg", "2a", 0.4024, 0, 0.7027], ["Mg", "2a", 0.7179, 0, 0.1989], ["Pt", "2a", 0.2803, 0, 0.9964], ["Pt", "2a", 0.8299, 0, 0.5176], ["Ga", "2a", 0.7169, 0, 0.8163]], "relaxed_in": "r²SCAN", "starting_structure": "a calculated one from the Open Quantum Materials Database"}, "values": {"mean_charges_e": {"Ca": 1.36, "Mg": 1.19, "Pt": -2.96, "Ga": -0.37}, "charges_of_unlike_sites_e": {"Mg1": 1.1, "Mg2": 1.34, "Mg3": 1.14, "Pt1": -2.74, "Pt2": -3.18}, "mean_basin_volumes_Å3": {"Ca": 15.1, "Mg": 11.4, "Pt": 42.3, "Ga": 24.9}}, "ground_state": {"method": "r²SCAN", "program": "our DFT code", "energy_above_hull_meV_per_atom": 32, "magnetic_order": "none"}, "run_times": {"this_property": ["Our DFT code, r²SCAN single point with Bader charges (8 atoms, 540 k-points): 14 s on 16 vCPUs (AMD EPYC)."]}}